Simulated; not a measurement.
{"formula": "Cu3(PF6)F6", "space_group": "Im-3m", "property": "relaxed structure and formation energy", "method": {"name": "r²SCAN", "program": "dft", "known_error": "On oxides and halides in our tests, it missed measured formation enthalpies by 0.07 eV per atom and volumes by 1% on average. Its competing phases and elements may have used any of our builds. Put on one zero, their energies agreed within 0.13 meV per atom in nine of ten, but about one magnetic run in fifty ended in another state."}, "notes": ["A learned potential took the relaxation's first steps, and DFT finished it. No distortion of lower symmetry was looked for, except any that an order of spins or orbitals brings, so the crystal may be unstable against one.", "The hull is built from a list of measured and predicted phases of these elements, in the same method. Most of those were relaxed by a learned potential and then loosely by DFT, which in a few left the potential's cell as it was.", "In our tests the cohesive energies of 22 transition metals missed by 0.4 eV per atom on average, and a compound carries its elements' errors in proportion.", "The states at the Fermi level are averaged over about 0.1 eV.", "A label such as F1 counts that element's sites, in the structure's order.", "The formation energy is relative to fcc Cu, black P (measured enthalpies usually start from red P or else from white P, which lies higher) and F₂ molecules.", "Our list of phases has no other structure of this formula, so none was compared.", "The relaxed crystal is itself among the listed phases, one from the Materials Project.", "Without a U, r²SCAN can turn an insulating oxide or halide with moments into a metal.", "r²SCAN can give a metal moments that are too large, or that the real one lacks, and can choose the wrong order."], "values": {"formation_energy_eV_per_atom": -2.095, "energy_above_hull_meV_per_atom": 56, "cohesive_energy_eV_per_atom": 3.7, "band_gap_eV": 0.0, "states_at_fermi_level_per_eV_per_atom": 0.52, "unenhanced_sommerfeld_coefficient_mJ_per_K2_per_mol_of_atoms": 1.23, "density_g_per_cm3": 3.52, "volume_Å3_per_atom": 13.27, "magnetic_order": "antiferromagnetic", "kind_of_order_is_decided_in_this_method": true, "net_moment_μB_per_formula_unit": 0.0, "dimensions_of_bonding": 3, "is_polar": false, "nearest_neighbours_Å": {"P–F": 1.61, "Cu–F": 1.88}, "neighbours": {"Cu": "6 F (4 at 1.88 and 2 at 2.15 Å) [CuF₆ octahedron, uneven bonds]", "P": "6 F at 1.61 Å", "F1": "2 Cu at 1.88 Å (180° apart)", "F2": "1 P at 1.61 Å and 1 Cu at 2.15 Å (P–F–Cu 180°)"}, "shortest_distances_of_other_pairs_Å": {"Cu–Cu": 3.76}, "lowest_mixture_of_other_formulas": [{"formula": "CuF2", "space_group": "P2_1/c", "share_of_atoms": 0.375, "formation_energy_eV_per_atom": -1.833, "structure_is_from": "the Materials Project"}, {"formula": "PF5", "space_group": "P6_3/mmc", "share_of_atoms": 0.375, "formation_energy_eV_per_atom": -2.794, "structure_is_from": "the Materials Project"}, {"formula": "CuF3", "space_group": "R-3c", "share_of_atoms": 0.25, "formation_energy_eV_per_atom": -1.662, "structure_is_from": "our own calculations"}], "energy_above_that_mixture_meV_per_atom": 56}, "structure": {"cell": {"a": 7.516}, "sites": [["Cu", "6b", 0, 0.5, 0.5], ["P", "2a", 0, 0, 0], ["F", "12d", 0.25, 0, 0.5], ["F", "12e", 0.214, 0, 0]], "relaxed_in": "r²SCAN", "before_relaxation": {"source": "a calculated one from the Materials Project", "space_group": "Im-3m", "cell": {"a": 7.495}, "sites": [["Cu", "6b", 0, 0.5, 0.5], ["P", "2a", 0, 0, 0], ["F", "12d", 0.25, 0, 0.5], ["F", "12e", 0.2142, 0, 0]]}}, "notes_on_the_results": {"notes": ["Through its 6 F, Cu shares corners with 4 Cu (Cu–F–Cu 180°) and 2 P. Through its 6 F, P shares corners with 6 Cu.", "Its Fermi level lies about 0.1 eV below a gap of about 1.2 eV, with 2 holes between them for every 32 atoms."]}, "run_times": {"relaxation_and_ground_state": ["The learned potential PET-MAD, first guess at the structure, which DFT may not use (16 atoms): 18 s on 4 vCPUs (AMD EPYC).", "r²SCAN single point, 6 runs: from 7 s (16 atoms, 5×5×5 k-mesh, light settings) to 17 s (32 atoms, 54 k-points, spin-polarised, light settings) on 4 vCPUs (AMD EPYC), summing to 76 s.", "r²SCAN single point, 9 runs (spin-polarised): from 8 s (32 atoms, 108 k-points, light settings) to 21 s (32 atoms, 500 k-points) on 16 vCPUs (AMD EPYC), summing to 1.8 min.", "r²SCAN relaxation, 3 runs (spin-polarised): from 10 s (16 atoms, 6×6×6 k-mesh, 5 steps) to 27 s (32 atoms, 5×5×5 k-mesh, 6 steps) on 16 vCPUs (AMD EPYC), summing to 50 s.", "r²SCAN single point (32 atoms, 108 k-points, spin-polarised, light settings): 50 s on 16 vCPUs (AMD EPYC).", "r²SCAN single point with band energies (32 atoms, 500 k-points, bands at 36 k-points, spin-polarised): 27 s on 16 vCPUs (AMD EPYC).", "Together these used 69 vCPU-minutes."]}}